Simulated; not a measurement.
{"formula": "MgMnF4", "space_group": "P2_1/c", "property": "band gap", "method": {"name": "HSE06, without phonons or spin–orbit coupling", "program": "dft", "known_error": "We have no test on such salts of divalent manganese, and in our tests on ten ionic halides without moments, to which it gave 4 to 6 eV, HSE06 was 1.1 to 2.6 eV narrower than the measured band gap."}, "notes": ["Whether the gap is direct is judged in the zone of the magnetic cell, which is twice as large as the crystal's primitive cell and folds its bands.", "Excitations within a partly filled d shell can absorb light far below this gap.", "The remaining notes are on the crystal's structure and ground state.", "r²SCAN+U can choose the wrong magnetic order, or give one to a crystal that really has none."], "structure": {"cell": {"a": 5.688, "b": 4.787, "c": 5.672, "beta": 111.6}, "sites": [["Mg", "2a", 0, 0, 0], ["Mn", "2d", 0.5, 0, 0.5], ["F", "4e", 0.1367, 0.2054, 0.3331], ["F", "4e", 0.3374, 0.6767, 0.6328]], "relaxed_in": "r²SCAN+U (U = 1.7 eV on Mn)", "starting_structure": "a calculated one from the Alexandria database"}, "values": {"band_gap_eV": 5.56, "gap_type": "indirect, but nearly direct", "least_direct_gap_eV": 5.59, "sizes_of_the_largest_moments_within_atomic_spheres_μB": {"Mn": 4.25}}, "ground_state": {"method": "r²SCAN+U", "program": "dft", "energy_above_hull_meV_per_atom": 7, "band_gap_eV": 4.42, "magnetic_order": "antiferromagnetic"}, "run_times": {"this_property": ["HSE06 single point with band energies (24 atoms, 24 k-points, bands at 5 k-points, spin-polarised): 61 s on 16 vCPUs (AMD EPYC)."]}}